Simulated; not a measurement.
{"formula": "Ti3AlN", "space_group": "Pm-3m", "property": "vacancy", "of": {"defect": "N vacancy", "charge": 0}, "method": {"name": "r²SCAN supercell, relaxed in a fixed cell", "program": "dft", "known_error": "In 25 pure metals the vacancy's energy was 0.3 eV from the measured one on average and up to 1.1 eV off; no alloy or metallic compound was checked, and of magnetic compounds only two oxides, whose O vacancies were 0.3 and 0.9 eV too high."}, "notes": ["It is in a supercell of 60 atoms that repeats every 10.1 Å.", "In the compound the chemical potential of N is at most its element's, and wherever it is lower, the vacancy costs less by as much.", "The remaining notes are on the crystal's structure and ground state.", "A real form can lie above another if it is made at high pressure or temperature. DFT can also misrank two forms, as r²SCAN puts rutile above anatase, and hcp Co above bcc."], "structure": {"cell": {"a": 4.111}, "sites": [["Ti", "3c", 0, 0.5, 0.5], ["Al", "1a", 0, 0, 0], ["N", "1b", 0.5, 0.5, 0.5]], "relaxed_in": "r²SCAN", "starting_structure": "a calculated one from the Materials Project"}, "values": {"formation_energy_with_its_atom_put_in_its_element_eV": 3.67, "the_same_with_no_atom_moved_eV": 3.83, "element_as": "N₂ molecules", "change_of_net_moment_muB": 0.0}, "ground_state": {"method": "r²SCAN", "program": "dft", "energy_above_hull_meV_per_atom": 54, "magnetic_order": "none"}, "notes_on_the_results": {"notes": ["Relaxing moves the nearest atoms: 6 Ti by 0.05 Å inwards on average.", "A learned potential (PET-OMat) gave DFT its first guess, and found no other low minimum by pushing the atoms around this vacancy.", "The remaining notes are on the crystal's structure and ground state.", "The crystal lies 54 meV per atom above another structure of this formula, one built by analogy with a form of Hf₃AlN, in space group Cmcm."]}, "run_times": {"this_property": ["The learned potential PET-OMat, relaxations of a supercell with a vacancy (59 atoms, 1 defect position): 37 s on 16 vCPUs (Intel Xeon).", "r²SCAN relaxation in a fixed cell, 2 runs (3×3×3 k-mesh, 4 steps): 28 s (59 atoms) and 28 s (60 atoms) on 16 vCPUs (AMD EPYC).", "r²SCAN single point, 4 runs (59 atoms): from 14 s (3×3×3 k-mesh) to 1.7 min (192 k-points) on 16 vCPUs (AMD EPYC), summing to 3.4 min.", "r²SCAN single point, 2 runs (5 atoms): 7 s (324 k-points) and 21 s (2,304 k-points) on 4 vCPUs (Intel Xeon 6975P-C).", "Together these used 82 vCPU-minutes.", "Its runs, timed or not, include those on the perfect crystal, but not any shared ones behind its element's energy."]}}